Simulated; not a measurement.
{"material": "amorphous SiO₂/largely crystalline HfO₂ with an oxide layer of Hg, at 3.6×10¹⁴ cations/cm²", "family": "thinner and thicker dipole layers between amorphous silica and largely crystalline hafnia", "design": {"dopant": "Hg", "codopant": null, "share": 50, "cations": 4}, "added_cations_1e14_per_cm2": {"Hg": 3.63}, "method": "Learned potentials made this structure. NEP89 quenched the two films, and PET-MAD relaxed them, and then, with every mass set to 25 u, melted the middle of the stack at 5000 K, held it at 3200 K for 4.5 ps, cooled it to 1400 K in 9 ps and then to 100 K, and relaxed it. r²SCAN at 500 eV (PAW, Γ point, dipole correction) then relaxed it for up to 12 steps, towards 0.12 eV/Å. Atoms tagged 0 stayed where the potentials put them, and those tagged 2 moved as one body. The undoped stacks' and crystalline oxides' values were calculated beforehand in the DFT code, with the same PAW files. A threshold shift is the vacuum step of a blank, which is the same stack with a layer of HfO₂, less this stack's. The blank's layer has as many cations as this one. What HSE06 adds to the blank is taken from a blank with eight. No cell was tested for whether bonds still join the silica to the hafnia.", "check_against_measurements": "At this dose the method failed its check. With La, Al and Y, mean shifts from the blank were 0.165 V off, where predicting no shift gives 0.166, though the three came out in the measured order. From the stack with no layer, which wasn't the check's zero, they were 0.05 V off. The measured values were interpolated or scaled from other doses, and the other elements and quantities are unchecked at this one. No measured shift was compared for Hg.", "limits": "There is no silicon channel, gate metal or fixed charge, and the layer was put at the interface by hand. The potentials have no explicit long-range electrostatics. PET-MAD's energies favour large dipoles more than r²SCAN's do, so it probably exaggerates differences between layers. The slab's free faces can set its gap. The melt's height is fixed by an assumed volume for each oxide, which the added thickness mostly repeats.", "note": "This is one small glass. Its step scatters from glass to glass by 0.6 to 1.2 V, depending on the layer, so only the mean of many is a prediction. A state's shares are as the DFT code divides it among the atoms, and another division would give other shares.", "zero_of_the_shifts": "The blank only adds HfO₂ to HfO₂, which should shift nothing, yet its vacuum step lies 0.21 ± 0.05 V from that of the stack with no layer, for an unknown cause. So the zero of these shifts is unsure by about that much, and those from the blank were mostly more negative than the measured ones.", "threshold_shift_of_all_cells_V": {"mean": -0.625, "standard_error": 0.087, "cells": 96, "mean_from_the_stack_with_no_layer": -0.365}, "left_out_of_the_mean_because": "the gap was under 0.2 eV", "r2SCAN": {"vacuum_step_hafnia_less_silica_eV": -1.428, "slab_gap_eV": 0.059, "highest_filled_state_shares": {"O": 0.96, "Si": 0.0, "Hf": 0.04, "Hg": 0.0}, "lowest_empty_state_shares": {"O": 0.97, "Si": 0.01, "Hf": 0.03, "Hg": 0.0}, "threshold_shift_V": -0.274, "largest_force_left_eV_per_angstrom": 0.863, "dopants": {"Hg": {"effective_coordination_number": 1.63, "oxygen_bond_angstrom": 2.135, "share_of_its_oxygens_on_Si": 0.5, "share_of_its_oxygens_on_Hf": 0.67}}, "Si_O_Si_bridges": 45, "oxygens_on_one_Si": 6, "O_O_bonds": 0}, "structure_from_the_learned_potentials": {"cell_angstrom": [10.5, 10.5, 27.0], "elements": "O Si Si O O Si Si O O Si O O Si O O O O O Si O O O O O O O O O Si O O Si O O O Si Si O O O Si O O O Si O O Si O O Si Si Si O Si O O O O Si O O Si Si Si O Si Si O O O O O O Hf O Hf Hf O O O O Hf Hf O Hf O O O O O O Hf Hf O O Hf Hf O O Hf O O Hf Hf O O O O Hf Hf O O Hf O O Hf O O O O O Hf O O Hf O Hf O Hf O O O O Hf O O O Hf O O O O Hf O Hg Hg Hg Hg O O O", "tags": "01110100000101101000111101010101000000001111011110100011100101011101100111221122212122111222121122112212222111121121112212121211122222121122112111111111", "positions_angstrom": [[0.079, 10.281, 7.354], [7.485, 1.14, 11.121], [7.7, 5.54, 10.498], [0.652, 3.807, 9.492], [1.404, 2.57, 7.15], [6.772, 3.032, 8.884], [5.028, 10.358, 6.718], [2.867, 2.865, 5.04], [10.083, 4.404, 7.374], [9.795, 4.608, 5.762], [2.537, 8.238, 8.122], [7.717, 1.975, 9.713], [1.362, 2.436, 5.528], [8.782, 8.537, 11.603], [4.079, 0.476, 10.425], [9.0, 10.304, 5.195], [8.619, 6.677, 9.741], [5.268, 10.115, 8.297], [1.043, 3.939, 7.95], [8.203, 4.44, 5.411], [8.537, 9.277, 9.002], [6.288, 6.271, 10.926], [0.645, 2.238, 11.612], [0.223, 8.438, 9.827], [4.459, 1.349, 6.414], [0.834, 10.151, 11.888], [0.972, 0.906, 5.138], [4.864, 8.309, 10.108], [0.024, 10.211, 5.716], [1.648, 4.744, 11.742], [4.045, 9.175, 6.185], [4.185, 2.11, 10.616], [6.815, 3.069, 7.194], [0.403, 8.743, 5.195], [2.076, 5.134, 7.555], [9.358, 0.05, 8.406], [3.682, 5.298, 7.777], [0.218, 3.483, 5.002], [10.279, 6.094, 5.312], [7.656, 1.917, 5.075], [4.822, 6.687, 10.402], [1.504, 7.486, 12.199], [8.464, 5.021, 11.81], [2.805, 2.813, 10.137], [0.621, 7.326, 5.935], [4.313, 5.618, 9.248], [6.906, 2.032, 12.306], [5.202, 9.904, 9.907], [6.556, 10.35, 10.696], [2.228, 7.192, 5.724], [1.258, 8.939, 12.886], [4.264, 2.882, 5.886], [7.805, 0.562, 5.94], [8.265, 0.832, 7.485], [10.436, 0.812, 11.19], [5.307, 2.677, 9.545], [7.298, 4.486, 9.338], [6.435, 10.212, 5.936], [4.238, 3.925, 7.143], [2.114, 6.267, 11.341], [4.31, 6.599, 7.023], [1.689, 6.449, 9.783], [3.308, 7.849, 6.733], [1.461, 3.398, 10.82], [1.174, 7.644, 8.805], [10.248, 0.766, 9.576], [7.058, 3.302, 5.623], [9.114, 8.184, 10.084], [3.708, 6.41, 11.543], [5.545, 3.432, 5.006], [0.199, 7.421, 7.52], [8.932, 0.733, 11.736], [6.058, 4.104, 13.975], [3.785, 5.509, 15.61], [4.066, 3.849, 20.473], [0.184, 3.852, 21.947], [7.912, 10.167, 16.933], [5.591, 5.788, 14.777], [5.481, 5.604, 19.99], [2.952, 5.599, 20.185], [2.626, 0.348, 21.995], [9.151, 0.735, 18.081], [6.73, 2.098, 21.573], [4.007, 5.588, 17.526], [8.203, 5.599, 20.185], [6.73, 9.098, 21.573], [9.963, 6.188, 16.12], [5.112, 7.451, 13.792], [1.455, 7.352, 17.486], [7.875, 7.347, 21.997], [5.435, 3.852, 21.945], [5.479, 2.102, 19.988], [5.485, 2.165, 13.7], [1.481, 9.096, 21.574], [4.344, 3.778, 18.315], [6.052, 9.36, 15.877], [1.48, 5.598, 21.575], [4.067, 7.349, 20.474], [7.044, 8.281, 17.917], [3.55, 9.018, 16.377], [1.48, 2.098, 21.573], [0.185, 0.352, 21.946], [4.246, 2.508, 12.178], [9.318, 3.849, 20.473], [9.317, 7.35, 20.473], [0.184, 7.353, 21.949], [0.23, 2.103, 19.989], [7.102, 3.231, 17.383], [3.767, 0.103, 18.375], [0.276, 5.574, 17.878], [7.921, 6.847, 16.903], [2.953, 9.098, 20.185], [2.039, 4.701, 17.433], [8.86, 2.522, 16.937], [7.876, 0.348, 21.996], [7.938, 1.15, 15.722], [0.207, 8.099, 15.915], [6.324, 0.403, 18.003], [2.625, 7.346, 21.998], [2.952, 2.101, 20.184], [9.325, 7.013, 18.39], [8.202, 9.1, 20.185], [5.244, 9.173, 17.737], [2.626, 3.848, 21.998], [0.919, 9.824, 16.747], [9.316, 0.35, 20.472], [4.847, 2.125, 15.747], [5.483, 2.222, 17.605], [2.559, 9.487, 13.73], [4.066, 0.35, 20.472], [5.434, 0.353, 21.946], [0.232, 5.603, 19.99], [8.203, 2.1, 20.183], [5.434, 7.352, 21.948], [4.562, 9.147, 14.546], [0.231, 9.102, 19.989], [9.649, 3.352, 15.307], [0.165, 8.593, 14.017], [6.731, 5.598, 21.574], [5.481, 9.102, 19.99], [6.011, 5.938, 16.829], [9.651, 3.946, 18.255], [7.876, 3.848, 21.997], [2.267, 9.136, 17.96], [7.553, 6.535, 14.852], [8.865, 4.04, 13.585], [8.156, 7.531, 13.202], [2.146, 0.871, 14.838], [2.031, 3.071, 16.125], [4.011, 7.508, 18.376], [8.831, 8.57, 16.089], [5.124, 0.199, 13.589]]}, "structure_after_r2SCAN": {"cell_angstrom": [10.5, 10.5, 27.0], "elements": "O Si Si O O Si Si O O Si O O Si O O O O O Si O O O O O O O O O Si O O Si O O O Si Si O O O Si O O O Si O O Si O O Si Si Si O Si O O O O Si O O Si Si Si O Si Si O O O O O O Hf O Hf Hf O O O O Hf Hf O Hf O O O O O O Hf Hf O O Hf Hf O O Hf O O Hf Hf O O O O Hf Hf O O Hf O O Hf O O O O O Hf O O Hf O Hf O Hf O O O O Hf O O O Hf O O O O Hf O Hg Hg Hg Hg O O O", "tags": "01110100000101101000111101010101000000001111011110100011100101011101100111221122212122111222121122112212222111121121112212121211122222121122112111111111", "positions_angstrom": [[0.079, 10.281, 7.354], [7.378, 1.244, 11.125], [7.622, 5.601, 10.354], [0.7, 3.809, 9.499], [1.404, 2.57, 7.15], [6.682, 3.045, 8.863], [5.028, 10.358, 6.718], [2.867, 2.865, 5.04], [10.083, 4.404, 7.374], [9.795, 4.608, 5.762], [2.537, 8.238, 8.122], [7.65, 2.037, 9.711], [1.362, 2.436, 5.528], [8.831, 8.497, 11.545], [3.937, 0.432, 10.358], [9.0, 10.304, 5.195], [8.503, 6.739, 9.577], [5.268, 10.115, 8.297], [1.043, 3.939, 7.95], [8.203, 4.44, 5.411], [8.493, 9.328, 9.013], [6.249, 6.316, 10.92], [0.511, 2.323, 11.639], [0.193, 8.451, 9.777], [4.459, 1.349, 6.414], [0.669, 10.197, 11.634], [0.972, 0.906, 5.138], [4.796, 8.323, 10.14], [0.024, 10.211, 5.716], [1.515, 4.835, 11.808], [4.045, 9.175, 6.185], [4.156, 2.029, 10.683], [6.815, 3.069, 7.194], [0.403, 8.743, 5.195], [2.076, 5.134, 7.555], [9.358, 0.05, 8.406], [3.682, 5.298, 7.777], [0.218, 3.483, 5.002], [10.279, 6.094, 5.312], [7.656, 1.917, 5.075], [4.765, 6.694, 10.398], [1.526, 7.612, 12.169], [8.519, 5.069, 11.562], [2.822, 2.905, 10.41], [0.621, 7.326, 5.935], [4.287, 5.622, 9.252], [6.863, 2.187, 12.301], [5.133, 9.911, 9.891], [6.426, 10.442, 10.75], [2.228, 7.192, 5.724], [1.056, 9.072, 12.7], [4.264, 2.882, 5.886], [7.805, 0.562, 5.94], [8.265, 0.832, 7.485], [10.295, 0.934, 11.112], [5.236, 2.64, 9.59], [7.124, 4.542, 9.255], [6.435, 10.212, 5.936], [4.238, 3.925, 7.143], [2.063, 6.32, 11.354], [4.31, 6.599, 7.023], [1.666, 6.469, 9.795], [3.308, 7.849, 6.733], [1.396, 3.474, 10.898], [1.171, 7.65, 8.788], [10.166, 0.919, 9.512], [7.058, 3.302, 5.623], [9.088, 8.184, 10.005], [3.668, 6.345, 11.546], [5.545, 3.432, 5.006], [0.199, 7.421, 7.52], [8.82, 0.772, 11.705], [5.72, 4.358, 13.803], [3.261, 5.76, 15.392], [3.381, 4.359, 20.228], [-0.501, 4.362, 21.702], [7.301, 10.702, 16.522], [5.076, 6.007, 14.586], [4.796, 6.114, 19.745], [2.266, 6.109, 19.94], [1.94, 0.858, 21.751], [8.528, 1.272, 17.655], [6.044, 2.608, 21.328], [3.407, 6.068, 17.306], [7.518, 6.11, 19.94], [6.045, 9.608, 21.329], [9.326, 6.67, 15.909], [4.528, 7.669, 13.663], [0.816, 7.87, 17.305], [7.19, 7.858, 21.752], [4.75, 4.362, 21.7], [4.793, 2.612, 19.743], [5.643, 2.353, 13.949], [0.796, 9.607, 21.33], [3.684, 4.276, 18.08], [5.57, 9.739, 15.616], [0.795, 6.108, 21.331], [3.382, 7.859, 20.23], [6.485, 8.902, 17.55], [3.041, 9.446, 16.172], [0.795, 2.608, 21.328], [-0.501, 0.862, 21.702], [4.265, 2.144, 12.32], [8.632, 4.359, 20.228], [8.631, 7.861, 20.229], [-0.501, 7.864, 21.704], [-0.456, 2.613, 19.745], [6.454, 3.736, 17.137], [3.164, 0.622, 18.125], [-0.335, 6.08, 17.66], [7.336, 7.34, 16.594], [2.268, 9.608, 19.94], [1.41, 5.248, 17.153], [8.26, 3.087, 16.78], [7.19, 0.858, 21.751], [7.146, 1.754, 15.299], [-0.378, 8.584, 15.723], [5.766, 0.892, 17.707], [1.94, 7.856, 21.753], [2.267, 2.611, 19.939], [8.656, 7.552, 18.129], [7.517, 9.61, 19.94], [4.626, 9.708, 17.579], [1.941, 4.358, 21.754], [0.371, 10.308, 16.456], [8.631, 0.86, 20.227], [4.339, 2.459, 15.595], [4.859, 2.709, 17.454], [2.251, 9.888, 13.493], [3.38, 0.86, 20.228], [4.748, 0.863, 21.701], [-0.454, 6.114, 19.746], [7.517, 2.61, 19.938], [4.748, 7.862, 21.704], [3.96, 9.34, 14.358], [-0.455, 9.612, 19.744], [9.252, 3.67, 15.196], [-0.036, 8.716, 13.82], [6.046, 6.108, 21.33], [4.796, 9.612, 19.746], [5.419, 6.453, 16.611], [8.977, 4.485, 18.023], [7.191, 4.358, 21.753], [1.66, 9.642, 17.721], [6.987, 6.858, 14.62], [8.776, 4.295, 13.373], [7.766, 7.669, 12.993], [1.778, 1.461, 14.415], [1.519, 3.675, 15.707], [3.392, 8.014, 18.146], [8.233, 9.091, 15.706], [5.114, 0.345, 13.737]]}, "run_times": ["melt and quench of 2 cells with the learned potential PET-MAD, 64 runs (152 atoms): 1,968 to 5,319 s each on 4 vCPUs (AMD EPYC, Intel Xeon).", "r²SCAN relaxation, 122 runs (152 atoms): 125 to 1,780 s each on 16 vCPUs (AMD EPYC, Intel Xeon).", "HSE06 single point, 4 runs (152 atoms): 335 to 426 s each on 16 vCPUs (AMD EPYC)."]}